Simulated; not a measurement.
{"formula": "EuGe3", "space_group": "P6_3/mmc", "property": "magnetic ground state among collinear orders", "method": {"name": "r²SCAN", "program": "dft", "known_error": "On compounds whose moments are Eu's in our tests, it told rightly whether a magnet has a net moment or is an antiferromagnet in 40 of 65, gave a net moment to 25 of the 51 antiferromagnets, and gave moments to all 6 that have no magnetic order. Its competing phases and elements may have used one too. Put on one zero, their energies agreed within 0.13 meV per atom in nine of ten, but about one magnetic run in fifty ended in another state."}, "notes": ["The moments are spins alone, and a site's is that within a sphere whose radius is about 0.4 of its atom's shortest bond.", "r²SCAN puts Eu's filled 4f levels too high, which narrows the gap of a compound of divalent Eu or closes it, and its volume can be 5% too small.", "r²SCAN can choose the wrong magnetic order in a metal."], "caution": "Some of these results are doubtful; see the notes after them.", "values": {"magnetic_order": "antiferromagnetic", "kind_of_order_is_decided_in_this_method": true, "net_moment_μB_per_formula_unit": 0.0, "site_moments_μB": {"Eu": [6.78, -6.78]}, "list_of_orders": [{"order": "the ground state's order (spins opposed in 1/3 of the Eu–Eu pairs at 4.43 Å and 2/3 at 6.40 Å)", "energy_meV_per_magnetic_atom": -13.3}, {"order": "spins opposed in all of the Eu–Eu pairs at 4.43 Å and none at 6.40 Å", "energy_meV_per_magnetic_atom": -12.3}, {"order": "spins opposed in half of the Eu–Eu pairs at 4.43 Å and 2/3 at 6.40 Å", "energy_meV_per_magnetic_atom": -7.4}, {"order": "parallel spins", "energy_meV_per_magnetic_atom": 0}]}, "structure": {"cell": {"a": 6.347, "c": 4.985}, "sites": [["Eu", "2c", "1/3", "2/3", 0.25], ["Ge", "6h", 0.8616, 0.7232, 0.25]], "relaxed_in": "r²SCAN", "starting_structure": "a calculated one from the Materials Project"}, "ground_state": {"method": "r²SCAN", "program": "dft", "energy_above_hull_meV_per_atom": 98}, "notes_on_the_results": {"notes": ["By their coarse meshes of k-points, the list's energies can be several meV off.", "Learned potentials relaxed some other structures of this formula and put them higher, and DFT didn't calculate them, so one may still be lower.", "Spins are opposed in 1/3 of the Eu–Eu pairs at 4.43 Å and in none at 4.98 Å. The spins form (100) layers 1.8 to 3.7 Å apart, two up and two down.", "This is the lowest state found from six collinear starts. The list's distances and energies, per Eu, are from rougher runs with fewer k-points, on the structure to which parallel spins first relaxed. With the two compared states relaxed and with the full k-points, this state lies 13.3 meV per Eu below parallel spins. The list leaves out further states, from +0.1 up."]}}